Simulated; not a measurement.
{"material": "Ir(111) on OsB₂(210) (ruthenium diboride structure)", "family": "metal films on borides", "design": {"metal": "Ir(111)", "substrate": "OsB2(210)"}, "interface": "Ir(111) on OsB₂(210) (ruthenium diboride structure)", "metal_structure": "fcc", "model": "A clean film on a clean face, at 0 K. It is strained to a common cell with at least six of its atoms to a layer, and never to a smaller one or a multiple of that, even where the two lattices match, so it usually meets the face at many different sites. The work of adhesion is the work to part them, or twice the metal's surface energy if that is less. The contact angle follows from it by the Young–Dupré equation.", "method": "r²SCAN+rVV10 with PAW at 450 eV, in the DFT code. The learned potential PET-MAD searched for the face's reconstruction and the film's placing, and DFT relaxed the lowest that it found, with the ceramic's lower half held and the film's outer layers rigid. There is no dipole correction. Each material's crystal and surface energy, and an insulator's band edges, were calculated once beforehand, and aren't among this design's timed runs.", "check_against_measurements": {"summary": "The work of adhesion was compared with published wetting, mostly read at second hand (Samsonov 1973, Passerone 2006 and 2007, and others). Nearly all is of liquid drops, whose works were divided by 0.78, the median ratio of the liquids' measured tensions to the calculated surface energies. On 18 pairs, changes were 1.21 J/m² off, against 1.36 for predicting none. All 18 were calculated to wet fully, though 13 were measured at over 90°, perhaps on oxidised faces. Each value is then twice the metal's surface energy, whatever the substrate. With one disputed pair, Cu on TiB₂, the method is no better than predicting no change. The height is unchecked. Those pairs are all on TiB₂, ZrB₂ and HfB₂, so the other borides are unchecked, as are films of Sb, Bi and compounds.", "properties": {"work of adhesion": {"bar": "missed, with an error in a change of 1.21 J/m² where at most 0.45 was allowed, and 55% of signs right where 80% were needed", "least_change_taken_as_resolved": "1.3 J/m²"}}}, "work_of_adhesion_J_per_m2": 3.99, "work_to_part_J_per_m2": 3.99, "work_to_part_before_sides_relax_J_per_m2": 4.94, "work_to_part_by_PET_MAD_J_per_m2": 3.25, "given_back_as_sides_relax_J_per_m2": {"film": 0.49, "ceramic": 0.46}, "contact_angle_degrees": 68, "metal_surface_energy_J_per_m2": 2.91, "ceramic_surface_energy_mean_of_both_faces_J_per_m2": 2.79, "first_layer_above_highest_ceramic_atom_angstrom": 1.55, "first_layer_to_nearest_ceramic_atom": {"Ir–B": {"least_angstrom": 2.02, "mean_angstrom": 2.33, "film_atoms": 12, "film_atoms_near_the_least": 8, "near_means_within_angstrom": 0.35}, "Ir–Os": {"least_angstrom": 2.54, "mean_angstrom": 2.8, "film_atoms": 12, "film_atoms_near_the_least": 8, "near_means_within_angstrom": 0.35}}, "in_the_top_angstrom_of_a_cell_of_the_bare_face": "3 B and 2 Os", "area_angstrom2": 79.6, "film_principal_strains": [0.0412, 0.0011], "angle_as_laid_between_film_shortest_in_plane_bond_and_face_shortest_repeat_degrees": 0.0, "k_mesh": [3, 3, 1], "crystals": ["OsB₂ is indexed in Pmmn, with a = 2.871 Å, b = 4.674 Å, c = 4.071 Å, as DFT relaxed it. It started from the Crystallography Open Database's entry 1510804, which PET-MAD relaxed first."], "structure_relaxed_by_PET_MAD": {"cell_angstrom": [[0.0, 8.143, 0.0], [-9.779, 0.0, 0.0], [0.0, 0.0, 27.061]], "elements": ["B", "B", "Os", "Os", "B", "B", "B", "B", "Os", "Os", "B", "B", "B", "B", "Os", "Os", "B", "B", "B", "B", "Os", "Os", "B", "B", "B", "B", "Os", "Os", "B", "B", "B", "B", "Os", "Os", "B", "B", "B", "B", "Os", "Os", "B", "B", "B", "B", "Os", "Os", "B", "B", "B", "B", "Os", "Os", "B", "B", "B", "B", "Os", "Os", "B", "B", "B", "B", "Os", "Os", "B", "B", "B", "B", "Os", "Os", "B", "B", "Ir", "Ir", "Ir", "Ir", "Ir", "Ir", "Ir", "Ir", "Ir", "Ir", "Ir", "Ir", "Ir", "Ir", "Ir", "Ir", "Ir", "Ir", "Ir", "Ir", "Ir", "Ir", "Ir", "Ir", "Ir", "Ir", "Ir", "Ir", "Ir", "Ir", "Ir", "Ir", "Ir", "Ir", "Ir", "Ir", "Ir", "Ir", "Ir", "Ir", "Ir", "Ir", "Ir", "Ir", "Ir", "Ir", "Ir", "Ir"], "positions_angstrom": [[-8.04, 1.546, 5.5], [-8.04, 5.618, 5.5], [-8.819, 3.547, 5.911], [-8.819, 7.618, 5.911], [-9.694, 1.563, 5.973], [-9.694, 5.635, 5.973], [-5.363, 2.614, 6.166], [-5.363, 6.686, 6.166], [-6.279, 0.652, 6.41], [-6.279, 4.723, 6.41], [-7.074, 2.638, 6.522], [-7.074, 6.71, 6.522], [-2.782, 1.532, 6.831], [-2.782, 5.604, 6.831], [-3.68, 3.487, 7.118], [-3.68, 7.558, 7.118], [-4.489, 1.491, 7.223], [-4.489, 5.562, 7.223], [-0.12, 2.639, 7.437], [-0.12, 6.71, 7.437], [-1.039, 0.646, 7.566], [-1.039, 4.717, 7.566], [-1.864, 2.638, 7.938], [-1.864, 6.709, 7.938], [-7.213, 1.48, 8.157], [-7.213, 5.552, 8.157], [-8.068, 3.457, 8.539], [-8.068, 7.528, 8.539], [-8.97, 1.489, 8.666], [-8.97, 5.56, 8.666], [-4.57, 2.6, 8.838], [-4.57, 6.672, 8.838], [-5.438, 0.633, 9.104], [-5.438, 4.704, 9.104], [-6.306, 2.6, 9.371], [-6.306, 6.672, 9.371], [-1.915, 1.471, 9.524], [-1.915, 5.542, 9.524], [-2.79, 3.437, 9.856], [-2.79, 7.5, 9.817], [-3.662, 1.469, 10.089], [-3.668, 5.54, 10.112], [-9.011, 2.59, 10.227], [-8.998, 6.652, 10.234], [-0.139, 0.613, 10.386], [-0.146, 4.683, 10.393], [-0.994, 2.592, 10.722], [-0.987, 6.653, 10.689], [-6.287, 1.483, 10.996], [-6.287, 5.54, 10.98], [-7.176, 3.445, 11.235], [-7.154, 7.507, 11.219], [-8.055, 1.457, 11.378], [-8.065, 5.536, 11.437], [-3.706, 2.56, 11.665], [-3.711, 6.633, 11.68], [-4.55, 0.559, 11.865], [-4.551, 4.644, 11.922], [-5.444, 2.565, 12.394], [-5.463, 6.644, 12.384], [-1.093, 1.448, 12.203], [-1.102, 5.509, 12.202], [-1.906, 3.422, 12.552], [-1.892, 7.539, 12.438], [-2.822, 1.434, 12.873], [-2.804, 5.561, 12.94], [-8.12, 2.538, 12.925], [-8.122, 6.604, 12.956], [-9.051, 0.508, 12.947], [-9.127, 4.597, 13.037], [-0.094, 2.481, 13.302], [-0.115, 6.635, 13.242], [-5.339, 8.7, 14.825], [-7.749, 10.078, 14.897], [-0.56, 8.694, 15.138], [-2.968, 10.096, 14.906], [-5.361, 11.335, 14.436], [-7.455, 12.781, 14.972], [-0.606, 11.445, 15.098], [-3.045, 12.81, 14.874], [-5.349, 6.044, 14.417], [-7.761, 7.297, 14.932], [-0.531, 5.96, 15.13], [-2.934, 7.343, 14.975], [-4.638, 7.329, 17.107], [-6.98, 8.695, 17.18], [0.294, 7.334, 17.215], [-2.254, 8.718, 17.19], [-4.625, 10.076, 17.103], [-7.042, 11.389, 17.162], [0.278, 10.056, 17.197], [-2.218, 11.422, 17.218], [-4.612, 12.774, 17.18], [-7.043, 5.996, 17.193], [0.329, 12.75, 17.224], [-2.239, 5.982, 17.172], [-3.785, 5.986, 19.347], [-6.23, 7.343, 19.347], [1.104, 5.986, 19.347], [-1.341, 7.343, 19.347], [-3.785, 8.7, 19.347], [-6.23, 10.057, 19.347], [1.104, 8.7, 19.347], [-1.341, 10.057, 19.347], [-3.785, 11.414, 19.347], [-6.23, 12.771, 19.347], [1.104, 11.414, 19.347], [-1.341, 12.771, 19.347], [-5.415, 8.7, 21.561], [-7.86, 10.057, 21.561], [-0.526, 8.7, 21.561], [-2.971, 10.057, 21.561], [-5.415, 11.414, 21.561], [-7.86, 12.771, 21.561], [-0.526, 11.414, 21.561], [-2.971, 12.771, 21.561], [-5.415, 5.986, 21.561], [-7.86, 7.343, 21.561], [-0.526, 5.986, 21.561], [-2.971, 7.343, 21.561]]}, "structure_relaxed_by_DFT": {"cell_angstrom": [[0.0, 8.143, 0.0], [-9.779, 0.0, 0.0], [0.0, 0.0, 27.061]], "elements": ["B", "B", "Os", "Os", "B", "B", "B", "B", "Os", "Os", "B", "B", "B", "B", "Os", "Os", "B", "B", "B", "B", "Os", "Os", "B", "B", "B", "B", "Os", "Os", "B", "B", "B", "B", "Os", "Os", "B", "B", "B", "B", "Os", "Os", "B", "B", "B", "B", "Os", "Os", "B", "B", "B", "B", "Os", "Os", "B", "B", "B", "B", "Os", "Os", "B", "B", "B", "B", "Os", "Os", "B", "B", "B", "B", "Os", "Os", "B", "B", "Ir", "Ir", "Ir", "Ir", "Ir", "Ir", "Ir", "Ir", "Ir", "Ir", "Ir", "Ir", "Ir", "Ir", "Ir", "Ir", "Ir", "Ir", "Ir", "Ir", "Ir", "Ir", "Ir", "Ir", "Ir", "Ir", "Ir", "Ir", "Ir", "Ir", "Ir", "Ir", "Ir", "Ir", "Ir", "Ir", "Ir", "Ir", "Ir", "Ir", "Ir", "Ir", "Ir", "Ir", "Ir", "Ir", "Ir", "Ir"], "positions_angstrom": [[-8.04, 1.546, 5.5], [-8.04, 5.618, 5.5], [-8.819, 3.547, 5.911], [-8.819, 7.618, 5.911], [-9.694, 1.563, 5.973], [-9.694, 5.635, 5.973], [-5.363, 2.614, 6.166], [-5.363, 6.686, 6.166], [-6.279, 0.652, 6.41], [-6.279, 4.723, 6.41], [-7.074, 2.638, 6.522], [-7.074, 6.71, 6.522], [-2.782, 1.532, 6.831], [-2.782, 5.604, 6.831], [-3.68, 3.487, 7.118], [-3.68, 7.558, 7.118], [-4.489, 1.491, 7.223], [-4.489, 5.562, 7.223], [-0.12, 2.639, 7.437], [-0.12, 6.71, 7.437], [-1.039, 0.646, 7.566], [-1.039, 4.717, 7.566], [-1.864, 2.638, 7.938], [-1.864, 6.709, 7.938], [-7.213, 1.48, 8.157], [-7.213, 5.552, 8.157], [-8.068, 3.457, 8.539], [-8.068, 7.528, 8.539], [-8.97, 1.489, 8.666], [-8.97, 5.56, 8.666], [-4.57, 2.6, 8.838], [-4.57, 6.672, 8.838], [-5.438, 0.633, 9.104], [-5.438, 4.704, 9.104], [-6.306, 2.6, 9.371], [-6.306, 6.672, 9.371], [-1.915, 1.471, 9.524], [-1.915, 5.542, 9.524], [-2.79, 3.444, 9.881], [-2.799, 7.505, 9.819], [-3.67, 1.473, 10.108], [-3.672, 5.543, 10.118], [-9.023, 2.583, 10.208], [-9.003, 6.647, 10.219], [-0.15, 0.608, 10.36], [-0.156, 4.681, 10.347], [-1.0, 2.591, 10.724], [-0.99, 6.644, 10.681], [-6.292, 1.496, 10.987], [-6.29, 5.547, 10.976], [-7.186, 3.472, 11.227], [-7.137, 7.53, 11.227], [-8.05, 1.469, 11.364], [-8.058, 5.551, 11.409], [-3.745, 2.558, 11.695], [-3.745, 6.637, 11.692], [-4.586, 0.548, 11.874], [-4.562, 4.643, 11.922], [-5.466, 2.596, 12.446], [-5.482, 6.641, 12.43], [-1.105, 1.454, 12.208], [-1.141, 5.499, 12.205], [-1.935, 3.413, 12.57], [-1.905, 7.563, 12.393], [-2.852, 1.419, 12.871], [-2.84, 5.588, 12.945], [-8.106, 2.545, 12.911], [-8.116, 6.579, 12.953], [-9.063, 0.484, 12.888], [-9.155, 4.588, 12.948], [-0.078, 2.444, 13.321], [-0.136, 6.636, 13.229], [-5.303, 8.717, 14.79], [-7.807, 10.064, 14.871], [-0.514, 8.711, 15.111], [-2.94, 10.118, 14.869], [-5.405, 11.377, 14.512], [-7.611, 12.789, 14.964], [-0.559, 11.472, 15.067], [-2.988, 12.829, 14.867], [-5.406, 6.023, 14.485], [-7.794, 7.328, 14.912], [-0.495, 5.946, 15.096], [-2.896, 7.354, 14.923], [-4.575, 7.35, 17.029], [-6.902, 8.708, 17.103], [0.358, 7.351, 17.17], [-2.189, 8.724, 17.125], [-4.569, 10.078, 17.043], [-6.985, 11.398, 17.098], [0.333, 10.069, 17.163], [-2.15, 11.429, 17.166], [-4.549, 12.786, 17.097], [-6.974, 6.016, 17.126], [0.429, 12.768, 17.183], [-2.19, 6.008, 17.122], [-3.717, 5.998, 19.277], [-6.162, 7.355, 19.277], [1.172, 5.998, 19.277], [-1.272, 7.355, 19.277], [-3.717, 8.712, 19.277], [-6.162, 10.069, 19.277], [1.172, 8.712, 19.277], [-1.272, 10.069, 19.277], [-3.717, 11.426, 19.277], [-6.162, 12.784, 19.277], [1.172, 11.426, 19.277], [-1.272, 12.784, 19.277], [-5.347, 8.712, 21.49], [-7.792, 10.069, 21.49], [-0.458, 8.712, 21.49], [-2.902, 10.069, 21.49], [-5.347, 11.426, 21.49], [-7.792, 12.784, 21.49], [-0.458, 11.426, 21.49], [-2.902, 12.784, 21.49], [-5.347, 5.998, 21.49], [-7.792, 7.355, 21.49], [-0.458, 5.998, 21.49], [-2.902, 7.355, 21.49]]}, "run_times": ["search of a film's placings with PET-MAD (120 atoms): 108 s on 16 vCPUs (AMD EPYC).", "r²SCAN+rVV10 relaxation of a slab, 5 runs (48 to 120 atoms): 18 to 475 s each on 16 vCPUs (AMD EPYC)."]}